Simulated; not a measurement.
{"formula": "Ca2Y4Sb3N2", "space_group": "I4/mmm", "property": "optical response and colour of a metal", "method": {"name": "r²SCAN+rVV10", "program": "dft", "known_error": "In our tests on 21 metals, its reflectance near 633 nm missed the measured one by 4 percentage points in the median, but by 19 to 28 in copper, TiN and AuAl₂, and in an earlier test by 38 in VN."}, "notes": ["The spectrum is that of independent particles, without local fields or spin–orbit coupling. The free electrons' damping isn't calculated, but taken as 0.1 eV. The transitions between bands are smeared by 0.1 eV, and their lifetimes, which would smooth peaks and dips, are left out.", "A reflectance is a flat surface's at normal incidence, and the colour is that of its mirror reflection in daylight. They and ε are means over polarisations. The film is free-standing and has that mean ε, and the sunlight is AM1.5G. The sphere is far smaller than the wavelength, and a value for a range is a mean over photon energy.", "The lowest plasmon is taken as the first energy at which ε₁ rises through zero with an ε₂ under 2, or under 5 if that zero is sharp. The strongest peak of energy loss can lie far higher. Over 8 eV ε₁ often grazes zero, so the plasmon can be many eV wide, and another zero could have counted. Its energy hasn't been tested against measurement."], "values": {"unscreened_plasma_energy_of_free_electrons_eV": 1.81, "least_unscreened_plasma_energy_over_polarisations_eV": 0.29, "polarisation_of_plasmon_and_onset": "across c", "lowest_plasmon_eV": 14.43, "interband_onset_eV": null, "reflectance_percent": {"450 nm": 32, "550 nm": 30, "633 nm": 31, "650 nm": 32}, "permittivity_at_633_nm": {"ε1": 8.8, "ε2": 6.7}, "interband_ε2": {"0.5 eV": 7.6, "0.75 eV": 7.4, "1 eV": 4.2, "1.25 eV": 4.5, "1.5 eV": 4.7, "2 eV": 6.6, "3 eV": 8.1, "5 eV": 9.8}, "colour_CIELAB": {"L*": 62, "a*": 2, "b*": -3, "C*": 3}, "sunlight_absorbed_by_an_opaque_piece_percent": 69, "daylight_through_a_10_nm_film_percent": 51, "width_of_hyperbolic_range_eV": 0.09, "absorption_of_a_small_sphere_in_water_um2_per_um3": {"400 to 700 nm": 8.6, "700 to 1350 nm": 4.2}, "mean_interband_ε2_from_800_to_2500_nm": 5.5}, "structure": {"cell": {"a": 4.687, "c": 24.802}, "sites": [["Ca", "4e", 0, 0, 0.3063], ["Y", "8g", 0, 0.5, 0.0853], ["Sb", "2a", 0, 0, 0], ["Sb", "4e", 0, 0, 0.1766], ["N", "4e", 0, 0, 0.4035]], "relaxed_in": "r²SCAN+rVV10", "starting_structure": "a calculated one from the Alexandria database"}, "ground_state": {"method": "r²SCAN+rVV10", "program": "dft", "energy_above_hull_meV_per_atom": 104, "magnetic_order": "none"}, "notes_on_the_results": {"notes": ["The free electrons' plasma energy is 1.81 eV (2.2 across c and 0.3 along c). The plasmon is given for light polarised across c, where the crystal conducts best. That polarisation's ε₁ first rises through zero at 0.68 eV, but with an ε₂ of 7.9 that is too damped to count as a plasmon. The lowest zero that is sharp, or has little loss, is the plasmon at 14.43 eV.", "Up to 8 eV, the mean ε₂ of the transitions between bands has local peaks of 8.1 at 0.6 eV and 12 at 3.8 eV. For light polarised across c, the ε₂ of the transitions between bands is already over 1 at 0.3 eV, the lowest energy that is looked at, so no onset is given. A clear window, in which it stays under 1 just above the plasmon, is looked for only where the plasmon lies under 5 eV.", "Between 0.5 and 5 eV, a small sphere of it in water absorbs with its most prominent peak at 0.76 eV, where its cross-section for each volume is 6.2 μm² per μm³ and ε is 1.6 + 6.9i for the polarisation that absorbs most. By 5 eV that cross-section has risen further, to 50. The sphere's plasmon needs ε₁ near −3.5 and a small ε₂.", "From 0.3 eV, the lowest energy that is looked at, to 0.39 eV the crystal is hyperbolic: ε₁ is negative for one polarisation and positive for another, and in both larger in size than ε₂. The loss matters least at 0.30 eV, where ε is −33 + 24i across c and 18 + 2.7i along c. Its upper end is set by the negative ε₁, and just beyond it ε is −14 + 15i across c."]}, "run_times": {"this_property": ["r²SCAN+rVV10 single point with independent-particle optics (11 atoms, 243 k-points, 168 bands, k·p interpolation between the k-points): 88 s on 4 vCPUs (Intel Xeon)."]}}